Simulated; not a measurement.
{"formula": "Ti2Mn4Ga3", "space_group": "C2/m", "property": "magnetic ground state among collinear orders", "method": {"name": "r²SCAN", "program": "dft", "known_error": "On metals of V to Ni other than oxides and halides in our tests, it told rightly whether a magnet has a net moment or is an antiferromagnet in 82 of 96, made strong magnets' net moments 14% too large on average, and gave moments to 13 of 22 that have no magnetic order. Its competing phases and elements may have used any of our builds. Put on one zero, their energies agreed within 0.13 meV per atom in nine of ten, but about one magnetic run in fifty ended in another state."}, "notes": ["The moments are spins alone, and a site's is that within a sphere whose radius is about 0.4 of its atom's shortest bond.", "A label such as Mn1 counts that element's sites, in the structure's order.", "Plain r²SCAN's moments in the antiferromagnetic metals that we tested were about right where the measured ones are large, but 1 to 2 μB too high where those are about 2 μB or less. Plain r²SCAN also gives moments, small or large, to many metals that have no magnetic order.", "r²SCAN's large moments on Mn made several metals' volumes over 5% too large in our tests."], "caution": "Some of these results are doubtful; see the notes after them.", "values": {"magnetic_order": "antiferromagnetic", "kind_of_order_is_decided_in_this_method": true, "net_moment_μB_per_formula_unit": 0.0, "site_moments_μB": {"Ti": [1.17, -1.17], "Mn1": [3.5, -3.5], "Mn2": [3.49, -3.49], "Ga2": [0.06, -0.06]}, "list_of_orders": [{"order": "the ground state's order (spins opposed in all of the Mn1–Mn2 pairs at 2.73 Å, all of the Mn1–Mn1 pairs at 2.78 Å, none of the Mn2–Mn2 pairs at 2.78 Å and all at 4.05 Å)", "energy_meV_per_magnetic_atom": -110}, {"order": "spins opposed in all of the Mn1–Mn2 pairs at 2.73 Å, none of the Mn1–Mn1 pairs at 2.78 Å, all of the Mn2–Mn2 pairs at 2.78 Å and none at 4.05 Å", "energy_meV_per_magnetic_atom": -2.6}, {"order": "parallel spins on Mn1 and Mn2 with Ti opposed", "energy_meV_per_magnetic_atom": 0}]}, "structure": {"cell": {"a": 9.517, "b": 3.582, "c": 8.267, "beta": 107.3}, "sites": [["Ti", "4i", 0.3286, 0, 0.7818], ["Mn", "4i", 0.0107, 0, 0.336], ["Mn", "4i", 0.339, 0, 0.1139], ["Ga", "2a", 0, 0, 0], ["Ga", "4i", 0.3408, 0, 0.4419]], "relaxed_in": "r²SCAN", "starting_structure": "a calculated one from the Alexandria database"}, "ground_state": {"method": "r²SCAN", "program": "dft", "energy_above_hull_meV_per_atom": 47}, "notes_on_the_results": {"notes": ["By their coarse meshes of k-points, the list's energies can be several meV off.", "Spins are opposed in all of the Mn1–Mn2 pairs at 2.73 Å and in all of the Mn1–Mn1 pairs at 2.78 Å.", "This is the lowest state found from 38 collinear starts. The list's distances and energies, per Mn, are from rougher runs with fewer k-points, on one structure close to the final one. With the two compared states relaxed and with the full k-points, this state lies 18.0 meV per Mn below the state whose large Mn spins are parallel. The list leaves out further states, from +38 up."]}}